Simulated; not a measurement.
{"formula": "HgZnS2", "space_group": "Pna2_1", "property": "band gap", "method": {"name": "HSE06, without phonons or spin–orbit coupling, but for the values that name the coupling", "program": "dft", "known_error": "In our tests on 150 semiconductors to which it gave 1 to 4 eV, HSE06 missed the measured gap by 0.3 eV on average, and was up to about 1 eV too narrow in ionic ones."}, "notes": ["The change that spin–orbit coupling makes to the gap is from HSE06 made self-consistent with it."], "values": {"band_gap_eV": 1.72, "gap_type": "direct", "valence_top_at": "Γ", "conduction_bottom_at": "Γ", "least_direct_gap_eV": 1.72, "band_gap_with_spin_orbit_eV": 1.71, "least_direct_gap_with_spin_orbit_eV": 1.71}, "structure": {"cell": {"a": 6.876, "b": 8.001, "c": 6.549}, "sites": [["Hg", "4a", 0.0878, 0.1244, 0], ["Zn", "4a", 0.0781, 0.6258, 0.0032], ["S", "4a", 0.0664, 0.6099, 0.6467], ["S", "4a", 0.0975, 0.1397, 0.6096]], "relaxed_in": "r²SCAN", "starting_structure": "a calculated one from the Alexandria database"}, "ground_state": {"method": "r²SCAN", "program": "dft", "energy_above_hull_meV_per_atom": 22, "band_gap_eV": 1.07, "band_gap_with_spin_orbit_eV": 1.06, "magnetic_order": "none"}, "run_times": {"this_property": ["HSE06 single point with band energies (16 atoms, 54 k-points, bands at 3 k-points): 70 s on 16 vCPUs (AMD EPYC).", "HSE06 single point (16 atoms, 18 k-points): 21 s on 16 vCPUs (AMD EPYC).", "HSE06+SOC single point (16 atoms, 18 k-points): 2.8 min on 16 vCPUs (AMD EPYC).", "Together these used 70 vCPU-minutes."]}}